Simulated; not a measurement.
{"formula": "Sc4Pd2AuZn", "space_group": "R-3m", "property": "plasma frequency and Fermi velocity", "method": {"name": "r²SCAN", "program": "The DFT code and BoltzTraP2 26.3.1", "known_error": "In our tests on 28 metals, its plasma frequencies missed the measured ones by 13% in the median and were mostly too high, most of all in the magnets Fe and FeSn, at 1.7 and 2.6 times the measured."}, "notes": ["BoltzTraP2 interpolated the bands from 1030 irreducible k-points. The sums over the Fermi surface are at 300 K, without spin–orbit coupling. The plasma frequency is Drude's, unscreened. All electrons are taken to have one mean free path λ, which isn't calculated. Correlations that make electrons heavier are left out."], "values": {"plasma_frequency_eV": 4.92, "rms_fermi_velocity_1e5_m_per_s": 5.18, "resistivity_times_mean_free_path_1e-16_ohm_m2": 11.1, "lowest_plasma_frequency_eV": 4.55, "highest_plasma_frequency_eV": 5.09, "resistivity_times_mean_free_path_along_best_axis_1e-16_ohm_m2": 10.4, "resistivity_times_mean_free_path_along_worst_axis_1e-16_ohm_m2": 12.6}, "structure": {"cell": {"a": 4.696, "c": 23.162}, "sites": [["Sc", "6c", 0, 0, 0.1247], ["Sc", "6c", 0, 0, 0.3753], ["Pd", "6c", 0, 0, 0.2448], ["Au", "3a", 0, 0, 0], ["Zn", "3b", 0, 0, 0.5]], "relaxed_in": "r²SCAN", "starting_structure": "a calculated one from the Alexandria database"}, "ground_state": {"method": "r²SCAN", "program": "dft", "energy_above_hull_meV_per_atom": 16, "magnetic_order": "none"}, "notes_on_the_results": {"notes": ["The plasma frequency is 5.09 eV in the ab plane and 4.55 along c, with a root mean square of 4.92. On their own k-mesh, these sums have 0.64 states per eV and atom at the Fermi level.", "The resistivity times λ is 10.4 × 10⁻¹⁶ Ω m² in the ab plane and 12.6 along c, with a harmonic mean of 11.1."]}, "run_times": {"this_property": ["r²SCAN single point with band energies, 2 runs (8 atoms, 338 k-points): 14 s (bands at 58 k-points) and 19 s (bands at 144 k-points) on 4 vCPUs (AMD EPYC).", "r²SCAN single point with band energies, 5 runs (8 atoms, 338 k-points): from 11 s (bands at 320 k-points) to 25 s (bands at 1,030 k-points) on 16 vCPUs (AMD EPYC), summing to 78 s.", "BoltzTraP2, band interpolation and Boltzmann transport, 4 runs (8 atoms, 6 bands): from 5 s (58 irreducible k-points) to 11 s (1,030 irreducible k-points) on 4 vCPUs (AMD EPYC), summing to 28 s.", "Together these used 25 vCPU-minutes."]}}